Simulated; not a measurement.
{"formula": "Ag5BiO4", "space_group": "P2_1/c", "property": "surface energy and band edges", "of": {"face": "(0 0 1)", "termination": "Ag, with O at 0.76 Å beneath it as cut"}, "method": {"name": "r²SCAN on a slab, with HSE06 for the band edges that are marked so", "program": "dft", "known_error": "In our tests on ten faces, ionisation energies were on average 0.4 eV off in HSE06 and 0.8 in r²SCAN, and up to 1.1 and 1.7 too low (MgO), and seven faces' affinities 0.3 and 0.4 eV off on average, and up to 0.9 and 1.2; the surface energy is untested."}, "notes": ["The cut isn't flat, but goes round some atoms.", "The cut breaks 3.8 Ag–O (2.19 Å) and 3.8 Bi–O (2.33 Å) bonds per nm², besides 7.6 Ag–Ag (3.04 to 3.08 Å) contacts, for the two new faces together.", "The slab is bare and stoichiometric. A learned potential (PET-OMat) chose its cut and starting positions, from which r²SCAN relaxed it, with its middle held. A reconstruction may have been missed.", "The remaining notes are on the crystal's structure and ground state.", "r²SCAN puts Cu's and Ag's filled d levels too high, so such a compound's gap is typically 0.8 to 1.5 eV too narrow, and can close."], "caution": "Some of these results are doubtful; see the notes after them.", "structure": {"cell": {"a": 5.902, "b": 8.885, "c": 13.746, "beta": 113.9}, "sites": [["Ag", "2a", 0, 0, 0], ["Ag", "2d", 0.5, 0, 0.5], ["Ag", "4e", 0.1121, 0.1409, 0.6472], ["Ag", "4e", 0.1156, 0.2305, 0.3751], ["Ag", "4e", 0.209, 0.5085, 0.7451], ["Ag", "4e", 0.3743, 0.7278, 0.1224], ["Bi", "4e", 0.4161, 0.6202, 0.3769], ["O", "4e", 0.0535, 0.6339, 0.3795], ["O", "4e", 0.1952, 0.593, 0.1943], ["O", "4e", 0.4314, 0.1377, 0.9422], ["O", "4e", 0.4667, 0.6379, 0.8704]], "relaxed_in": "r²SCAN", "starting_structure": "a measured one from the Crystallography Open Database", "slab": {"atoms": 80, "thickness_A": 25.1, "surface_cell": {"a": 5.9, "b": 8.89, "gamma": 90.0}}}, "values": {"surface_energy_J_per_m2": 0.53, "ionisation_energy_eV": 5.12, "electron_affinity_eV": 3.31, "ionisation_energy_hse06_eV": 5.53, "electron_affinity_hse06_eV": 2.98, "gap_at_face_eV": 1.81, "tensile_surface_stress_averaged_over_directions_N_per_m": -0.3, "outer_atoms_move_out_from_slab_middle_A": {"Ag": -0.63}}, "ground_state": {"method": "r²SCAN", "program": "dft", "energy_above_hull_meV_per_atom": 0, "magnetic_order": "none"}, "notes_on_the_results": {"notes": ["Relaxing forms new Ag–O bonds of 2.18 Å in place of severed ones.", "It moves Ag atoms by up to 1.0 Å, so the values are of a face that has rearranged, and may no longer end as it was cut.", "The values leave out spin–orbit coupling, which takes the crystal's gap from 1.81 to 1.76 eV, and can move both band edges."]}, "run_times": {"this_property": ["The learned potential PET-OMat, first guess at the structure, which DFT may not use (40 atoms): 18 s on 4 vCPUs (Intel Xeon).", "The learned potential PET-OMat, screening and relaxations of candidate slabs, 4 runs: from 88 s (at most 128 atoms, 1 face) to 9.4 min (at most 128 atoms, 12 faces) on 16 vCPUs, summing to 16 min.", "r²SCAN relaxation in a fixed cell, 8 runs (cell with vacuum): from 43 s (40 atoms, 6 k-points, 9 steps) to 3.7 min (120 atoms, 6 k-points, 8 steps) on 16 vCPUs (AMD EPYC), summing to 17 min.", "r²SCAN single point, 19 runs: from 12 s (40 atoms, 30 k-points) to 15 min (120 atoms, 50 k-points, cell with vacuum) on 16 vCPUs (AMD EPYC), summing to 35 min.", "r²SCAN single point (40 atoms, 6 k-points, cell with vacuum): 50 s on 4 vCPUs (AMD EPYC).", "r²SCAN single point with band energies, 5 runs: from 15 s (40 atoms, 18 k-points, bands at 1 k-point) to 7.6 min (120 atoms, 8 k-points, bands at 22 k-points, cell with vacuum) on 16 vCPUs (AMD EPYC), summing to 21 min.", "r²SCAN single point with band energies (40 atoms, 16 k-points, bands at 1 k-point): 37 s on 4 vCPUs (AMD EPYC).", "HSE06 single point with band energies (40 atoms, 16 k-points, bands at 4 k-points): 61 s on 32 vCPUs (AMD EPYC).", "HSE06 single point, 4 runs (cell with vacuum): from 79 s (40 atoms, 6 k-points) to 4.6 min (80 atoms, 4 k-points) on 16 vCPUs (AMD EPYC), summing to 12 min.", "Together these used 28 vCPU-hours.", "These runs were for 5 cuts of its faces together."]}}